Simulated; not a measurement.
{"formula": "C5H4CdN2O5", "space_group": "P2_1/c", "property": "band gap", "method": {"name": "HSE06, without phonons or spin–orbit coupling, but for the values that name the coupling", "program": "dft", "known_error": "In our tests on crystals other than halides to which it gave 4 to 6 eV, HSE06 missed 14 measured band gaps by 0.4 eV on average, nearly always too narrow, and 28 edges of absorption by as much, either way."}, "values": {"band_gap_eV": 4.13, "gap_type": "direct", "valence_top_at": "Γ", "conduction_bottom_at": "Γ", "least_direct_gap_eV": 4.13, "band_gap_with_spin_orbit_eV": 4.13}, "structure": {"cell": {"a": 6.275, "b": 9.92, "c": 10.862, "beta": 109.76}, "sites": [["Cd", "4e", 0.0557, 0.0693, 0.1684], ["C", "4e", 0.0872, 0.2186, 0.8958], ["C", "4e", 0.1874, 0.1544, 0.4618], ["C", "4e", 0.2378, 0.5617, 0.9625], ["C", "4e", 0.3102, 0.1176, 0.5895], ["C", "4e", 0.4264, 0.1887, 0.7141], ["O", "4e", 0.0155, 0.2176, 0.7737], ["O", "4e", 0.0721, 0.1164, 0.9636], ["O", "4e", 0.3187, 0.6271, 0.4331], ["O", "4e", 0.4082, 0.1833, 0.2164], ["O", "4e", 0.458, 0.6166, 0.6931], ["N", "4e", 0.1471, 0.0409, 0.3849], ["N", "4e", 0.3367, 0.5193, 0.0855], ["H", "4e", 0.2368, 0.6655, 0.9322], ["H", "4e", 0.3848, 0.6214, 0.5291], ["H", "4e", 0.4379, 0.6206, 0.3949], ["H", "4e", 0.4269, 0.5804, 0.1635]], "relaxed_in": "r²SCAN+rVV10", "starting_structure": "a measured one from the Crystallography Open Database"}, "ground_state": {"method": "r²SCAN+rVV10", "program": "dft", "energy_above_hull_meV_per_atom": 119, "band_gap_eV": 3.31, "magnetic_order": "none"}, "notes_on_the_results": {"notes": ["Spin–orbit coupling doesn't change the gap in r²SCAN on this structure, and so is taken not to change HSE06's."]}, "run_times": {"this_property": ["HSE06 single point with band energies (68 atoms, 12 k-points, bands at 6 k-points): 44 s on 16 vCPUs (AMD EPYC).", "r²SCAN single point, 2 runs (68 atoms): 10 s (20 k-points) and 21 s (60 k-points) on 16 vCPUs (AMD EPYC).", "r²SCAN single point with band energies, 2 runs (68 atoms, 20 k-points): 13 s (bands at 6 k-points) and 27 s (bands at 57 k-points) on 16 vCPUs (AMD EPYC).", "r²SCAN+SOC single point with band energies (68 atoms, 20 k-points, with a search for the band edges over many further k-points): 57 s on 16 vCPUs (AMD EPYC).", "Together these used 46 vCPU-minutes.", "Of these, the runs added for a study of the band edges with spin–orbit coupling (methods run: r²SCAN, r²SCAN+SOC) used 34 vCPU-minutes.", "A calculation may also rest on runs that weren't added for it."]}}